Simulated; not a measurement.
{"formula": "CaIrPtSi2", "space_group": "I-4m2", "property": "electric field gradients and quadrupole couplings", "method": {"name": "r²SCAN", "program": "dft", "known_error": "These runs use's own PAW data, which differ from the ground state's."}, "notes": ["The gradients are for atoms at rest. Vzz is the tensor's principal value of largest size. A coupling is the size of eQVzz/h, for the isotope's tabulated quadrupole moment Q (Stone, IAEA, INDC(NDS)-0833, 2021).", "Spin–orbit coupling is left out, which can move the gradients at and beside Ir and Pt. In our tests it moved some heavy elements' by next to nothing, and Bi's in Bi₂Se₃ by over half.", "We haven't compared a gradient at Pt with measurement, so the known error doesn't cover it."], "caution": "Some of these results are doubtful; see the notes after them.", "structure": {"cell": {"a": 4.052, "c": 10.214}, "sites": [["Ca", "2a", 0, 0, 0], ["Ir", "2c", 0, 0.5, 0.25], ["Pt", "2d", 0, 0.5, 0.75], ["Si", "4e", 0, 0, 0.3802]], "relaxed_in": "r²SCAN", "starting_structure": "a calculated one from the Alexandria database"}, "values": {"sites": {"Ca": {"Vzz_1e21_V_per_m2": -1.06, "asymmetry": 0.0, "isotope": "43Ca", "quadrupole_coupling_size_MHz": 1.04, "highest_NQR_line_MHz": 0.224}, "Ir": {"Vzz_1e21_V_per_m2": -11.5, "asymmetry": 0.0, "Vzz_axis": "along c", "isotope": "191Ir", "quadrupole_coupling_size_MHz": 227, "highest_NQR_line_MHz": 114}, "Pt": {"Vzz_1e21_V_per_m2": -4.61, "asymmetry": 0.0}, "Si": {"Vzz_1e21_V_per_m2": 0.92, "asymmetry": 0.75}}}, "ground_state": {"method": "r²SCAN", "program": "dft", "energy_above_hull_meV_per_atom": 56, "magnetic_order": "none"}, "notes_on_the_results": {"notes": ["By Löwdin's projections in the DFT code, Ir's d orbitals hold 8.12 electrons, and dxy + dx²−y² − (dxz + dyz)/2 − dz² is −0.14, with z along the axis of Vzz. These counts move charge from anions to cations, so they compare only between sites with like neighbours, and to about 0.03 electron. A positive imbalance makes Vzz more positive, but uneven p orbitals, which aren't counted, often outweigh it.", "The gradient at Pt is what is left of large parts that cancel.", "The gradient at Ir is less sure than the known error says.", "At Ca, Pt and Si, a coarser mesh of k-points may change the gradient by up to a quarter, or by 0.04 × 10²¹ V/m² where it is small.", "The remaining notes are on the crystal's structure and ground state.", "The crystal lies 56 meV per atom above another structure of this formula, one built by analogy with a form of YIrPtSi₂, in space group P4/nmm."]}, "run_times": {"this_property": ["r²SCAN single point with electric field gradients (5 atoms, 4,800 k-points): 89 s on 4 vCPUs (Intel Xeon).", "r²SCAN single point with electric field gradients on a coarser k-mesh as a check (5 atoms, 2,304 k-points): 34 s on 4 vCPUs (Intel Xeon).", "r²SCAN single point (5 atoms, 1,125 k-points): 22 s on 4 vCPUs (Intel Xeon).", "Together these used 9.7 vCPU-minutes."]}}